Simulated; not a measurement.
{"formula": "SiH", "space_group": "P-3m1", "property": "refractive index and optical absorption", "method": {"name": "r²SCAN+rVV10 by independent particles, moved to HSE06's gap, without excitons, local fields, phonons or spin–orbit coupling", "program": "dft", "known_error": "In our tests on 54 crystals with direct gaps over 1.2 eV, it missed the refractive index measured below the gap by 3% on average, while Abbe numbers were about a quarter too high, and absorption near the edge was often only half the measured."}, "notes": ["Local fields would lower the index and the absorption most for light polarised perpendicular to its layers. In our tests on four layered semiconductors, that index less the one within the layers was 0.2 to 0.6 too high, so a large birefringence may be half the real one, and a small one many times too small or of the wrong sign.", "The onsets share the error of HSE06's gap. In our tests on 150 semiconductors to which it gave 1 to 4 eV, HSE06 missed the measured gap by 0.3 eV on average, and was up to about 1 eV too narrow in ionic ones.", "The remaining notes are on the crystal's structure and ground state.", "The gap in r²SCAN+rVV10 is typically 20 to 30% too narrow, by our tests."], "values": {"refractive_index_at_long_wavelengths": 2.39, "electronic_permittivity": 5.73, "refractive_index_at_589_nm": 2.6, "refractive_index_at_589_nm_by_polarisation": {"across c": 2.84, "along c": 2.03}, "birefringence_at_long_wavelengths": 0.606, "birefringence_at_589_nm": 0.81, "abbe_number": 8.4, "onset_of_direct_absorption_at_1_per_μm_eV": 2.92, "onset_above_band_gap_eV": 0.18, "onset_of_direct_absorption_at_10_per_μm_eV": 3.29, "direct_absorption_at_589_nm_per_μm": 0, "efficiency_of_an_ideal_solar_cell_0.5_μm_thick_by_direct_absorption_percent": 5.1}, "structure": {"cell": {"a": 3.869, "c": 4.992}, "sites": [["Si", "2d", "1/3", "2/3", 0.0717], ["H", "2d", "1/3", "2/3", 0.3706]], "relaxed_in": "r²SCAN+rVV10", "starting_structure": "a measured one from the Crystallography Open Database"}, "ground_state": {"method": "r²SCAN+rVV10", "program": "dft", "energy_above_hull_meV_per_atom": 49, "magnetic_order": "none"}, "notes_on_the_results": {"notes": ["Every transition is moved up by 0.52 eV, which makes the least direct gap 2.91 eV, as in HSE06. The band gap in HSE06 is 2.74 eV, and without phonons nothing is absorbed between the two.", "The transition across r²SCAN+rVV10's least direct gap, at Γ, is allowed: its Kane energy 2|p|²/m is 9.86 eV, as a mean over polarisations (15 across c and 0.00 along c). That is summed over the 2 transitions within about 0.03 eV of the lowest.", "Some polarisation reaches 1 per μm at 2.91 eV, and at 4.78 eV all of them do, a spread of 1.87 eV. By axis, it is first reached at 2.91 eV across c and 4.78 eV along c.", "Up to 10 eV, the mean ε₂, smoothed, has peaks of 19 at 4.4 eV and 9.1 at 7.4 eV.", "Sunlight (AM1.5G) offers 3.6 mA/cm² above the band gap of 2.74 eV, of which a film 500 nm thick on a mirror, with no reflection at its front, absorbs 2.3 by direct transitions. With only the radiative loss of a perfect absorber with that gap, a film's efficiency would be 5.1%.", "The remaining notes are on the crystal's structure and ground state.", "Its volume ends 6% smaller and its cell's c ends 8% shorter than in the measured structure from which it began. The calculation leaves out thermal and zero-point expansion."]}, "run_times": {"this_property": ["HSE06 single point with band energies (4 atoms, 144 k-points, bands at 2 k-points): 7 s on 16 vCPUs (AMD EPYC).", "r²SCAN+rVV10 single point with independent-particle optics, 2 runs (4 atoms, 288 k-points): 4 s (1 k-point for the optics, 7 empty bands) and 11 s (15 empty bands) on 4 vCPUs (AMD EPYC).", "Together these used 2.9 vCPU-minutes."]}}